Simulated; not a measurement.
{"formula": "Y2GaSbO7", "space_group": "Imma", "property": "electric field gradients and quadrupole couplings", "method": {"name": "r²SCAN", "program": "dft", "known_error": "In our tests on 74 crystals, 83 quadrupole couplings of various elements lay typically 10% from the measured ones, and within 25% four times in five, though small ones can be far off."}, "notes": ["The gradients are for atoms at rest. Vzz is the tensor's principal value of largest size. A coupling is the size of eQVzz/h, for the isotope's tabulated quadrupole moment Q (Stone, IAEA, INDC(NDS)-0833, 2021). A site's number counts its element's sites in the structure's order.", "Spin–orbit coupling is left out, which can move the gradients at and beside Sb. In our tests it moved some heavy elements' by next to nothing, and Bi's in Bi₂Se₃ by over half.", "The remaining notes are on the crystal's structure and ground state.", "The gap in r²SCAN is typically 20 to 30% too narrow, by our tests."], "caution": "Some of these results are doubtful; see the notes after them.", "structure": {"cell": {"a": 7.149, "b": 7.274, "c": 10.174}, "sites": [["Y", "4a", 0, 0, 0], ["Y", "4c", 0.25, 0.25, 0.25], ["Ga", "4d", 0.25, 0.25, 0.75], ["Sb", "4b", 0, 0, 0.5], ["O", "4e", 0, 0.25, 0.1263], ["O", "4e", 0, 0.25, 0.4194], ["O", "4e", 0, 0.25, 0.8331], ["O", "16j", 0.2046, 0.0391, 0.6257]], "relaxed_in": "r²SCAN", "starting_structure": "a guess, made by putting other elements into another crystal's structure, and relaxing or resizing it with learned potentials"}, "values": {"sites": {"Y1": {"Vzz_1e21_V_per_m2": -8.7, "asymmetry": 0.37}, "Y2": {"Vzz_1e21_V_per_m2": -13.4, "asymmetry": 0.22}, "Ga": {"Vzz_1e21_V_per_m2": -5.8, "asymmetry": 0.71, "isotope": "69Ga", "quadrupole_coupling_size_MHz": 24.0, "highest_NQR_line_MHz": 12.9}, "Sb": {"Vzz_1e21_V_per_m2": 13.7, "asymmetry": 0.31, "Vzz_axis": "along b", "isotope": "121Sb", "quadrupole_coupling_size_MHz": 180, "highest_NQR_line_MHz": 53.1}, "O1": {"Vzz_1e21_V_per_m2": 0.28, "asymmetry": 0.83, "isotope": "17O", "quadrupole_coupling_size_MHz": 0.171, "highest_NQR_line_MHz": 0.046}, "O2": {"Vzz_1e21_V_per_m2": -6.56, "asymmetry": 0.75, "isotope": "17O", "quadrupole_coupling_size_MHz": 4.06, "highest_NQR_line_MHz": 1.12}, "O3": {"Vzz_1e21_V_per_m2": -4.71, "asymmetry": 0.61, "isotope": "17O", "quadrupole_coupling_size_MHz": 2.92, "highest_NQR_line_MHz": 0.823}, "O4": {"Vzz_1e21_V_per_m2": 6.84, "asymmetry": 0.74, "isotope": "17O", "quadrupole_coupling_size_MHz": 4.23, "highest_NQR_line_MHz": 1.17}}}, "ground_state": {"method": "r²SCAN", "program": "dft", "energy_above_hull_meV_per_atom": 2, "magnetic_order": "none"}, "notes_on_the_results": {"notes": ["By Löwdin's projections, Sb's p orbital along the axis of Vzz holds 0.58 electrons, and the two across it 0.60 each on average. These counts move charge from anions to cations, so they compare only between sites with like neighbours, and to about 0.03 electron. In our tests an imbalance of under 0.2 electron followed the gradient poorly.", "Where the asymmetry is near 1, Vzz's sign and axis say little."]}, "run_times": {"this_property": ["r²SCAN single point with electric field gradients (22 atoms, 144 k-points): 15 s on 4 vCPUs (AMD EPYC).", "r²SCAN single point (22 atoms, 144 k-points): 30 s on 4 vCPUs (AMD EPYC).", "Together these used 3.0 vCPU-minutes."]}}